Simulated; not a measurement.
{"formula": "AgV2S4", "space_group": "P3m1", "property": "plasma frequency and Fermi velocity", "method": {"name": "r²SCAN+rVV10", "program": "The DFT code and BoltzTraP2 26.3.1", "known_error": "In our tests on 28 metals, its plasma frequencies missed the measured ones by 13% in the median and were mostly too high, most of all in the magnets Fe and FeSn, at 1.7 and 2.6 times the measured."}, "notes": ["BoltzTraP2 interpolated the bands from 641 irreducible k-points. The sums over the Fermi surface are at 300 K, without spin–orbit coupling, averaged over magnetic domains. The plasma frequency is Drude's, unscreened. All electrons are taken to have one mean free path λ, which isn't calculated. Correlations that make electrons heavier are left out.", "These are the figures of the magnetic order that is given, and can change much with that order.", "The remaining notes are on the crystal's structure and ground state.", "Without a U, r²SCAN+rVV10 can turn an insulating sulfide or selenide with moments into a metal, as r²SCAN did GaV₄S₈ in our tests, though most such metals had no gap in HSE06 either.", "r²SCAN+rVV10 can give a metal moments that are too large, or that the real one lacks, and can choose the wrong order."], "caution": "The crystal's structure or ground state is in some doubt; see the notes after the results.", "values": {"plasma_frequency_eV": 1.36, "rms_fermi_velocity_1e5_m_per_s": 2.01, "resistivity_times_mean_free_path_1e-16_ohm_m2": 53.8, "lowest_plasma_frequency_eV": 0.24, "highest_plasma_frequency_eV": 1.66, "resistivity_times_mean_free_path_along_best_axis_1e-16_ohm_m2": 36.2, "resistivity_times_mean_free_path_along_worst_axis_1e-16_ohm_m2": null}, "structure": {"cell": {"a": 3.227, "c": 13.176}, "sites": [["Ag", "1a", 0, 0, 0], ["V", "1a", 0, 0, 0.2622], ["V", "1b", "1/3", "2/3", 0.7069], ["S", "1a", 0, 0, 0.5989], ["S", "1a", 0, 0, 0.8168], ["S", "1b", "1/3", "2/3", 0.15], ["S", "1b", "1/3", "2/3", 0.3702]], "relaxed_in": "r²SCAN+rVV10", "starting_structure": "a calculated one, made by putting other elements into a structure from the Materials Project or the Crystallography Open Database and relaxing it with the learned potential PET-OMat"}, "ground_state": {"method": "r²SCAN+rVV10", "program": "dft", "energy_above_hull_meV_per_atom": 36, "magnetic_order": "antiferromagnetic"}, "notes_on_the_results": {"notes": ["The plasma frequency is 1.66 eV in the ab plane and 0.24 along c, with a root mean square of 1.36. On their own k-mesh, these sums have 0.30 states per eV and atom at the Fermi level.", "The resistivity times λ is 36.2 × 10⁻¹⁶ Ω m² in the ab plane and 1700 along c, with a harmonic mean of 53.8. A product of over 999 isn't given as a value, since it is only rough, and the k-mesh's noise can make it far too low.", "The remaining notes are on the crystal's structure and ground state.", "In its magnetic order, a distortion strains the crystal by up to 0.6% and shifts atoms by up to 0.05 Å, which is averaged out in the structure that is given."]}, "run_times": {"this_property": ["r²SCAN+rVV10 single point with band energies, 5 runs (14 atoms, 360 k-points, spin-polarised): from 27 s (bands at 88 k-points) to 90 s (bands at 641 k-points) on 16 vCPUs, summing to 5.0 min.", "BoltzTraP2, band interpolation and Boltzmann transport, 3 runs (14 atoms): from 4 s (6 bands, 88 irreducible k-points) to 5 s (8 bands, 641 irreducible k-points) on 4 vCPUs (AMD EPYC), summing to 13 s.", "Together these used 81 vCPU-minutes."]}}